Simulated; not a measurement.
{"formula": "AuSn4As3", "space_group": "R3m", "property": "relaxed structure and formation energy", "method": {"name": "r²SCAN+rVV10", "program": "dft", "known_error": "On layered crystals in our tests, it missed measured formation enthalpies by 0.08 eV per atom and volumes by 1.9% on average. Its competing phases and elements may have used any of our builds. Put on one zero, their energies agreed within 0.13 meV per atom in nine of ten, but about one magnetic run in fifty ended in another state."}, "notes": ["The values with spin–orbit coupling rest on a further run, with no atom moved. All the others leave it out.", "The hull is built from a list of measured and predicted phases of these elements, in the same method. Most of those were relaxed by a learned potential and then loosely by DFT, which in a few left the potential's cell as it was.", "In our tests the cohesive energies of 22 transition metals missed by 0.4 eV per atom on average, and a compound carries its elements' errors in proportion.", "The states at the Fermi level are averaged over about 0.1 eV.", "A label such as Sn1 counts that element's sites, in the structure's order.", "Our list of phases has no other structure of this formula, so none was compared."], "values": {"formation_energy_eV_per_atom": 0.002, "energy_above_hull_meV_per_atom": 107, "cohesive_energy_eV_per_atom": 3.36, "band_gap_eV": 0.0, "states_at_fermi_level_per_eV_per_atom": 0.23, "unenhanced_sommerfeld_coefficient_mJ_per_K2_per_mol_of_atoms": 0.54, "density_g_per_cm3": 6.16, "volume_Å3_per_atom": 30.19, "magnetic_order": "none", "formation_energy_with_spin_orbit_eV_per_atom": 0.004, "band_gap_with_spin_orbit_eV": 0.0, "states_at_fermi_level_with_spin_orbit_per_eV_per_atom": 0.23, "dimensions_of_bonding": 2, "is_polar": true, "nearest_neighbours_Å": {"Sn–As": 2.63, "Au–Sn": 2.66}, "neighbours": {"Au": "4 Sn (1 at 2.66 and 3 at 2.67 Å) [tetrahedron, angles 99 to 118°]", "Sn1": "1 Au at 2.66 Å and 3 As at 2.68 Å [SnAs₃, with angles of 99°]", "Sn2": "1 As at 2.63 Å and 3 Au at 2.67 Å", "Sn3": "3 As at 2.70 Å [SnAs₃ trigonal pyramid]", "Sn4": "4 As (3 at 2.64 and 1 at 2.68 Å) [SnAs₄ tetrahedron, angles 101 to 117°]", "As1 and As3": "4 Sn at 2.63 to 2.70 Å", "As2": "3 Sn at 2.64 Å"}, "lowest_mixture_of_other_formulas": [{"formula": "SnAs", "space_group": "I4mm", "share_of_atoms": 0.75, "formation_energy_eV_per_atom": -0.094, "structure_is_by_analogy": true}, {"formula": "AuSn", "space_group": "P6_3/mmc", "share_of_atoms": 0.25, "formation_energy_eV_per_atom": -0.135, "structure_is_from": "the Materials Project"}], "energy_above_that_mixture_meV_per_atom": 107}, "structure": {"cell": {"a": 4.068, "c": 50.571}, "sites": [["Au", "3a", 0, 0, 0], ["Sn", "3a", 0, 0, 0.0525], ["Sn", "3a", 0, 0, 0.3083], ["Sn", "3a", 0, 0, 0.5634], ["Sn", "3a", 0, 0, 0.7978], ["As", "3a", 0, 0, 0.2563], ["As", "3a", 0, 0, 0.4884], ["As", "3a", 0, 0, 0.7447]], "relaxed_in": "r²SCAN+rVV10", "before_relaxation": {"source": "a calculated one from the Alexandria database", "space_group": "R3m", "cell": {"a": 4.157, "c": 50.727}, "sites": [["Au", "3a", 0, 0, 0], ["Sn", "3a", 0, 0, 0.0534], ["Sn", "3a", 0, 0, 0.3082], ["Sn", "3a", 0, 0, 0.5628], ["Sn", "3a", 0, 0, 0.7993], ["As", "3a", 0, 0, 0.2555], ["As", "3a", 0, 0, 0.4899], ["As", "3a", 0, 0, 0.7455]]}}, "notes_on_the_results": {"notes": ["DFT reaches this structure both by itself and after a learned potential has taken the relaxation's first steps. No distortion of lower symmetry was looked for, except any that an order of spins or orbitals brings, so the crystal may be unstable against one.", "Through their 3 As, Sn1 and Sn3 each share corners with 9 Sn (Sn–As–Sn 98 to 119°). Through its 1 As, Sn2 shares corners with 3 Sn (Sn–As–Sn 119°). Through its 4 As, Sn4 shares corners with 9 Sn (Sn–As–Sn 101 to 119°). That count leaves out Au.", "The strongest bonds, judged by their lengths, form layers, and the shortest contact between those is Sn–As at 3.80 Å.", "The formation energy is relative to fcc Au, grey Sn and grey As.", "No moments survive from a start with parallel spins.", "Its electrons could fill whole bands, but these overlap the next by at least 1.84 eV."]}, "run_times": {"relaxation_and_ground_state": ["The learned potential PET-MAD, first guess at the structure, which DFT may not use (8 atoms): 10 s on 4 vCPUs (AMD EPYC).", "r²SCAN+rVV10 single point, 4 runs (8 atoms): from 9 s (169 k-points, light settings) to 14 s (169 k-points, spin-polarised, light settings) on 4 vCPUs (AMD EPYC), summing to 49 s.", "r²SCAN+rVV10 relaxation, 3 runs (8 atoms): from 11 s (100 k-points, 7 steps) to 19 s (400 k-points, 6 steps) on 16 vCPUs (AMD EPYC), summing to 42 s.", "r²SCAN+rVV10 relaxation (8 atoms, 100 k-points, 5 steps): 21 s on 4 vCPUs (AMD EPYC).", "r²SCAN+rVV10 single point with band energies (8 atoms, 200 k-points, bands at 111 k-points): 15 s on 16 vCPUs (AMD EPYC).", "r²SCAN+rVV10 single point with density of states (8 atoms, 100 k-points, 800-point k-mesh for the density of states): 10 s on 16 vCPUs (AMD EPYC).", "r²SCAN+rVV10+SOC single point with density of states (8 atoms, 100 k-points, 800-point k-mesh for the density of states): 26 s on 16 vCPUs (AMD EPYC).", "Together these used 30 vCPU-minutes."]}}